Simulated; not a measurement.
{"formula": "Ba4TiIrO8", "space_group": "Cmmm", "property": "band gap", "method": {"name": "HSE06, without phonons or spin–orbit coupling", "program": "The DFT code (and the DFT code for the ground state's spin–orbit coupling)", "known_error": "In our one test on a magnet of a 4d or 5d metal HSE06's gap was about 2 eV wider than the measured one, and in 44 magnetic insulators of 3d metals it missed by 0.7 eV on average."}, "notes": ["Whether the gap is direct is judged in the zone of the magnetic cell, which is twice as large as the crystal's primitive cell and folds its bands.", "HSE06 with spin–orbit coupling isn't set up here for magnets.", "Spin–orbit coupling, which is left out, may change this gap.", "An atomic sphere holds only a third to three quarters of a 4d or 5d ion's spin.", "The remaining notes are on the crystal's structure and ground state.", "The ground state's two gaps alone don't show whether spin–orbit coupling has inverted the bands.", "The magnetic orders were compared without spin–orbit coupling, which is strong on Ir, and can change which is lowest.", "r²SCAN can choose the wrong magnetic order, or give one to a crystal that really has none."], "caution": "Some of these results are doubtful; see the notes after them.", "structure": {"cell": {"a": 5.714, "b": 13.293, "c": 5.664}, "sites": [["Ba", "4i", 0, 0.3566, 0], ["Ba", "4j", 0, 0.1442, 0.5], ["Ti", "2a", 0, 0, 0], ["Ir", "2c", 0.5, 0, 0.5], ["O", "4i", 0, 0.1489, 0], ["O", "4j", 0, 0.3478, 0.5], ["O", "8o", 0.2451, 0, 0.2493]], "relaxed_in": "r²SCAN", "starting_structure": "a calculated one, made by putting other elements into a structure from the Materials Project or the Crystallography Open Database and relaxing it with the learned potential PET-OMat"}, "values": {"band_gap_eV": 1.4, "gap_type": "direct", "least_direct_gap_eV": 1.4, "band_gap_with_spin_orbit_eV": null, "sizes_of_the_largest_moments_within_atomic_spheres_μB": {"Ir": 0.49}}, "ground_state": {"method": "r²SCAN", "program": "The DFT code, and the DFT code for spin–orbit coupling, in r²SCAN's locally collinear form", "energy_above_hull_meV_per_atom": 0, "band_gap_eV": 0.21, "band_gap_with_spin_orbit_eV": 0.37, "magnetic_order": "antiferromagnetic"}, "notes_on_the_results": {"notes": ["HSE06 can hold up moments and open a false gap in a compound of a 4d or 5d metal that is really a metal, as many ruthenates and molybdates are.", "The remaining notes are on the crystal's structure and ground state.", "Spin–orbit coupling takes the ground state's largest spin moment from 0.45 to 0.06 μB.", "The two runs' gaps are 0.37 eV with the coupling and 0.22 eV without it. The gap with the coupling is given as it stands, so its difference from the ground state's own gap includes the change of PAW data.", "With spin–orbit coupling, Ir's spin density can point many ways within each atom, and r²SCAN has no unique form for that. The run with it takes the locally collinear form, which follows the spin's direction at each point. The gap and Ir's spin can depend strongly on that choice, and on the code. The projected form, which is the DFT code's default and takes only the spin along one axis, tends to give narrower gaps, and the multicollinear form wider ones. None is known to be the most accurate."]}, "run_times": {"this_property": ["HSE06 single point with band energies, 2 runs (28 atoms, 18 k-points, bands at 5 k-points, spin-polarised): 1.8 to 2.1 min each on 16 vCPUs (AMD EPYC)."]}}